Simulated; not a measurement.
{"formula": "AgAlTe2", "space_group": "I-42d", "property": "relaxed structure and ground state", "method": {"name": "PBEsol", "program": "VASP 6.6.1", "in_general": "The crystal is relaxed with density functional theory in VASP, a plane-wave PAW code, using PBEsol, a GGA functional, with spin. DFT starts from a learned potential's guess (PET-MAD or PET-OMat) where that lies near the starting structure, and from the starting structure too where the guess goes far. A few collinear magnetic orders are tried wherever a moment survives, and the relaxation keeps the starting symmetry unless such an order lowers it. All this is at 0 K, for perfectly ordered crystals, without zero-point energy, spin–orbit coupling, a Hubbard U or long-range dispersion forces. VASP gives the energies, forces and stresses, and our own optimiser moves the atoms and the cell, with the stress corrected for the finite cutoff.", "caveats": ["Spin–orbit coupling, which is left out, may narrow this gap. In our tests on 257 tellurides, pooled over methods from PBE and r²SCAN to hybrids and G₀W₀, it took 0.2 eV off the gap in the median, and up to 0.6."]}, "values": {"volume_Å3_per_atom": 29.93, "density_g_per_cm3": 5.41, "formation_energy_eV_per_atom": -0.293, "band_gap_eV": 1.09, "least_direct_gap_eV": 1.09, "magnetic_order": "none"}, "structure": {"cell": {"a": 6.29, "c": 12.104}, "sites": [["Ag", "4a", 0, 0, 0], ["Al", "4b", 0, 0, 0.5], ["Te", "8d", 0.2656, 0.25, 0.125]], "relaxed_in": "PBEsol", "starting_structure": "a measured one from the Crystallography Open Database", "before_relaxation": {"space_group": "I-42d", "cell": {"a": 6.296, "c": 11.83}, "sites": [["Ag", "4a", 0, 0, 0], ["Al", "4b", 0, 0, 0.5], ["Te", "8d", 0.26, 0.25, 0.125]]}}, "measured": ["Measured at an unlisted temperature: a = 6.296 Å and c = 11.830 Å (Hahn et al., Zeitschrift für anorganische und allgemeine Chemie, 1953; COD 1509169). The relaxed volume is 2.1% larger. In the measured cell, the relaxed fractional coordinates put every atom within 0.04 Å of its measured place."], "notes_on_the_results": {"notes": ["Relaxed AgAlTe₂: space group I-42d, 8 atoms in the primitive cell, 29.93 Å³ per atom, 5.41 g/cm³", "Neighbours: Ag has 4 Te at 2.75 Å [AgTe₄ tetrahedron]. Al has 4 Te at 2.63 Å [AlTe₄ tetrahedron]. Te has 2 Al at 2.63 Å and 2 Ag at 2.75 Å.", "Formation energy: −0.293 eV per atom, from fcc Ag (space group Fm-3m), fcc Al (space group Fm-3m) and trigonal Te (space group P3_121).", "Magnetism: no moments survive from a start with parallel spins.", "Band gap (PBEsol): 1.09 eV, direct, at Γ. Spin–orbit coupling, which is left out, may narrow this gap. In our tests on 257 tellurides, pooled over methods from PBE and r²SCAN to hybrids and G₀W₀, it took 0.2 eV off the gap in the median, and up to 0.6."]}, "run_times": {"this_calculation": ["VASP, PBEsol single point, 2 runs (8 atoms): 18 s (3×3×3 k-mesh, spin-polarised, light settings) and 34 s (5×5×5 k-mesh) on 16 vCPUs (AMD EPYC).", "The learned potential PET-OMat, finite-difference Hessian to precondition DFT's relaxation (8 atoms): 12 s on 4 vCPUs (AMD EPYC).", "VASP, PBEsol relaxation (8 atoms, 3×3×3 k-mesh, 4 steps): 42 s on 16 vCPUs (AMD EPYC).", "VASP, PBEsol single point with band energies (8 atoms, 36 k-points, bands at 52 k-points): 63 s on 16 vCPUs (AMD EPYC).", "Together these used 43 vCPU-minutes."]}}